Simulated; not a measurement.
{"formula": "CaCoP", "space_group": "C2/m", "property": "optical response and colour of a metal", "method": {"name": "r²SCAN", "program": "dft", "known_error": "In our tests on 21 metals, its reflectance near 633 nm missed the measured one by 4 percentage points in the median, but by 19 to 28 in copper, TiN and AuAl₂, and in an earlier test by 38 in VN."}, "notes": ["The spectrum is that of independent particles, without local fields or spin–orbit coupling. The free electrons' damping isn't calculated, but taken as 0.1 eV. The transitions between bands are smeared by 0.1 eV, and their lifetimes, which would smooth peaks and dips, are left out.", "A reflectance is a flat surface's at normal incidence, and the colour is that of its mirror reflection in daylight. They and ε are means over polarisations. The film is free-standing and has that mean ε, and the sunlight is AM1.5G. The sphere is far smaller than the wavelength, and a value for a range is a mean over photon energy.", "The lowest plasmon is taken as the first energy at which ε₁ rises through zero with an ε₂ under 2, or under 5 if that zero is sharp. The strongest peak of energy loss can lie far higher. Over 8 eV ε₁ often grazes zero, so the plasmon can be many eV wide, and another zero could have counted. Its energy hasn't been tested against measurement.", "The remaining notes are on the crystal's structure and ground state.", "r²SCAN puts the magnetic metals Cr, Fe and Co too low in energy beside many of their compounds, so one that has been made can seem unstable, most of all where that element is among its competing phases."], "caution": "The crystal's structure or ground state is in some doubt; see the notes after the results.", "structure": {"cell": {"a": 10.537, "b": 3.893, "c": 5.571, "beta": 105.87}, "sites": [["Ca", "4i", 0.1076, 0, 0.3068], ["Co", "4i", 0.2055, 0, 0.8635], ["P", "4i", 0.3756, 0, 0.2027]], "relaxed_in": "r²SCAN", "starting_structure": "a calculated one from the Alexandria database"}, "values": {"unscreened_plasma_energy_of_free_electrons_eV": 1.96, "least_unscreened_plasma_energy_over_polarisations_eV": 1.29, "polarisation_of_plasmon_and_onset": "in the direction in which the crystal conducts best", "lowest_plasmon_eV": 15.46, "interband_onset_eV": null, "reflectance_percent": {"450 nm": 38, "550 nm": 44, "633 nm": 46, "650 nm": 46}, "permittivity_at_633_nm": {"ε1": 0.33, "ε2": 12}, "interband_ε2": {"0.5 eV": 15, "0.75 eV": 31, "1 eV": 30, "1.25 eV": 21, "1.5 eV": 18, "2 eV": 12, "3 eV": 5.4, "5 eV": 6.0}, "colour_CIELAB": {"L*": 72, "a*": -1, "b*": 6, "C*": 6}, "sunlight_absorbed_by_an_opaque_piece_percent": 55, "daylight_through_a_10_nm_film_percent": 41, "width_of_hyperbolic_range_eV": 0.0, "absorption_of_a_small_sphere_in_water_um2_per_um3": {"400 to 700 nm": 22, "700 to 1350 nm": 5.5}, "mean_interband_ε2_from_800_to_2500_nm": 24}, "ground_state": {"method": "r²SCAN", "program": "dft", "energy_above_hull_meV_per_atom": 144, "magnetic_order": "none"}, "notes_on_the_results": {"notes": ["The free electrons' plasma energy is 1.96 eV (2.5 along b, 1.9 at 32° from c and 1.3 at 16° from a). The plasmon is given for light polarised in the direction in which the crystal conducts best. That polarisation's ε₁ first rises through zero at 0.28 eV, but with an ε₂ of 33 that is too damped to count as a plasmon. The lowest zero that is sharp, or has little loss, is the plasmon at 15.46 eV.", "Up to 8 eV, the mean ε₂ of the transitions between bands has local peaks of 32 at 0.9 eV and 6.9 at 5.3 eV. For light polarised in the direction in which the crystal conducts best, the ε₂ of the transitions between bands is already over 1 at 0.3 eV, the lowest energy that is looked at, so no onset is given. A clear window, in which it stays under 1 just above the plasmon, is looked for only where the plasmon lies under 5 eV.", "At 633 nm, by axis, ε is −8.0 + 16i along b, 3.8 + 9.9i at 42° from a and 5.2 + 11i at 26° from c. Depending on the polarisation, the reflectance runs from 37 to 62%, a contrast of 25 points.", "Between 0.5 and 5 eV, a small sphere of it in water absorbs with its most prominent peak at 3.08 eV, where its cross-section for each volume is 38 μm² per μm³ and ε is −2.8 + 5.2i for the polarisation that absorbs most. The sphere's plasmon needs ε₁ near −3.5 and a small ε₂.", "From 1.05 eV to 3.67 eV, ε₁ is negative for one polarisation and positive for another, and that is the widest of several such stretches. But to count as hyperbolic it has to be larger in size than ε₂ in both, and no such range is 0.05 eV wide. Within that stretch it comes nearest at 1.76 eV, where ε is −14 + 19i along b and 9.4 + 11i at 35° from a.", "The remaining notes are on the crystal's structure and ground state.", "Another structure of this formula, one from Alexandria in space group P4/nmm, lies 56 meV per atom below the crystal."]}, "run_times": {"this_property": ["r²SCAN single point with independent-particle optics (6 atoms, 600 k-points, 86 bands, k·p interpolation between the k-points): 2.9 min on 4 vCPUs (Intel Xeon)."]}}